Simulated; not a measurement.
{"formula": "VCoRhGa", "space_group": "F-43m", "property": "Bader charges", "method": {"name": "r²SCAN, with Bader's analysis of the density", "program": "our DFT code", "known_error": "In our tests on over 100 crystals, our DFT code's and VASP's mean charges of an element differed by 0.01 e in the median, and by about 0.3 e at most, in perchlorates, where our DFT code's match a calculation with all the electrons."}, "notes": ["A Bader charge is not an oxidation state: in a salt it's usually smaller, and in an alloy it also counts how the atoms share the space.", "Our own script averages the atoms' charges, and gives any maximum of the density on a bond between two like atoms of a non-metal or metalloid to those atoms.", "Electrons between the atoms, as in an electride, count as an atom's unless the density has a maximum there.", "The remaining notes are on the crystal's structure and ground state.", "r²SCAN puts the magnetic metals Cr, Fe and Co too low in energy beside many of their compounds, so one that has been made can seem unstable, most of all where that element is among its competing phases.", "r²SCAN can give a metal moments that are too large, or that the real one lacks, and can choose the wrong order."], "caution": "The crystal's structure or ground state is in some doubt; see the notes after the results.", "values": {"mean_charges_e": {"V": 1.15, "Co": -0.21, "Rh": -1.18, "Ga": 0.24}, "mean_basin_volumes_Å3": {"V": 9.6, "Co": 12.3, "Rh": 17.6, "Ga": 12.0}}, "structure": {"cell": {"a": 5.903}, "sites": [["V", "4a", 0, 0, 0], ["Co", "4c", 0.25, 0.25, 0.25], ["Rh", "4d", 0.75, 0.75, 0.75], ["Ga", "4b", 0.5, 0.5, 0.5]], "relaxed_in": "r²SCAN", "starting_structure": "a calculated one from the Alexandria database"}, "ground_state": {"method": "r²SCAN", "program": "our DFT code", "energy_above_hull_meV_per_atom": 12, "magnetic_order": "ferromagnetic"}, "notes_on_the_results": {"notes": ["The remaining notes are on the crystal's structure and ground state.", "The crystal's relaxation moved far from the starting structure.", "The crystal's relaxation began in space group I-4m2 with 4 atoms in the primitive cell, and ended within 0.03 Å of the higher symmetry of space group F-43m."]}, "run_times": {"this_property": ["Our DFT code, r²SCAN single point with Bader charges (4 atoms, 16×16×16 k-mesh, spin-polarised): 59 s on 4 vCPUs (AMD EPYC)."]}}